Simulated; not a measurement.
{"formula": "MgRh2Zn6", "space_group": "C2/m", "property": "optical response and colour of a metal", "method": {"name": "r²SCAN", "program": "dft", "known_error": "In our tests on 21 metals, its reflectance near 633 nm missed the measured one by 4 percentage points in the median, but by 19 to 28 in copper, TiN and AuAl₂, and in an earlier test by 38 in VN."}, "notes": ["The spectrum is that of independent particles, without local fields or spin–orbit coupling. The free electrons' damping isn't calculated, but taken as 0.1 eV. The transitions between bands are smeared by 0.1 eV, and their lifetimes, which would smooth peaks and dips, are left out.", "A reflectance is a flat surface's at normal incidence, and the colour is that of its mirror reflection in daylight. They and ε are means over polarisations. The film is free-standing and has that mean ε, and the sunlight is AM1.5G. The sphere is far smaller than the wavelength, and a value for a range is a mean over photon energy. The dip is the lowest clear local minimum from 390 to 750 nm, and its place is only rough.", "The lowest plasmon is taken as the first energy at which ε₁ rises through zero with an ε₂ under 2, or under 5 if that zero is sharp. The strongest peak of energy loss can lie far higher. Over 8 eV ε₁ often grazes zero, so the plasmon can be many eV wide, and another zero could have counted. Its energy hasn't been tested against measurement."], "values": {"unscreened_plasma_energy_of_free_electrons_eV": 5.74, "least_unscreened_plasma_energy_over_polarisations_eV": 4.83, "polarisation_of_plasmon_and_onset": "in the direction in which the crystal conducts best", "lowest_plasmon_eV": 14.16, "interband_onset_eV": null, "reflectance_percent": {"450 nm": 50, "550 nm": 54, "633 nm": 57, "650 nm": 59}, "permittivity_at_633_nm": {"ε1": -4.5, "ε2": 15}, "dip_in_reflectance": {"wavelength_nm": 410, "reflectance_percent": 47}, "interband_ε2": {"0.5 eV": 75, "0.75 eV": 44, "1 eV": 29, "1.25 eV": 23, "1.5 eV": 18, "2 eV": 15, "3 eV": 13, "5 eV": 7.8}, "plasmonic_quality_−ε1/ε2_at_633_nm": 0.29, "colour_CIELAB": {"L*": 79, "a*": 0, "b*": 4, "C*": 4}, "sunlight_absorbed_by_an_opaque_piece_percent": 35, "daylight_through_a_10_nm_film_percent": 27, "width_of_hyperbolic_range_eV": 0.0, "absorption_of_a_small_sphere_in_water_um2_per_um3": {"400 to 700 nm": 18, "700 to 1350 nm": 4.9}, "mean_interband_ε2_from_800_to_2500_nm": 34}, "structure": {"cell": {"a": 11.877, "b": 3.676, "c": 6.11, "beta": 109.32}, "sites": [["Mg", "2a", 0, 0, 0], ["Rh", "4i", 0.4392, 0, 0.6687], ["Zn", "4i", 0.1044, 0, 0.6551], ["Zn", "4i", 0.2242, 0, 0.3383], ["Zn", "4i", 0.3319, 0, 0.0039]], "relaxed_in": "r²SCAN", "starting_structure": "a calculated one from the Alexandria database"}, "ground_state": {"method": "r²SCAN", "program": "dft", "energy_above_hull_meV_per_atom": 82, "magnetic_order": "none"}, "notes_on_the_results": {"notes": ["The free electrons' plasma energy is 5.74 eV (6.7 along b, 5.6 at 50° from c and 4.8 at 30° from a). The plasmon is given for light polarised in the direction in which the crystal conducts best. With the transitions between bands, the lowest plasmon lies at 14.16 eV, where that polarisation's ε₁ rises through zero and ε₂, with the free electrons' part, is 1.1.", "For light polarised in the direction in which the crystal conducts best, the ε₂ of the transitions between bands is already over 1 at 0.3 eV, the lowest energy that is looked at, so no onset is given. A clear window, in which it stays under 1 just above the plasmon, is looked for only where the plasmon lies under 5 eV.", "At 633 nm, by axis, ε is −7.8 + 12i along b, −5.4 + 16i at 15° from c and −0.12 + 18i at 34° from a. Depending on the polarisation, the reflectance runs from 52 to 62%, a contrast of 10 points.", "The absorption of a small sphere of it in water has no strong, clear peak between 0.5 and 5 eV, but rises to 68 μm² per μm³ by 5 eV. The sphere's plasmon needs ε₁ near −3.5 and a small ε₂.", "From 2.79 eV to 3.77 eV, ε₁ is negative for one polarisation and positive for another, and that is the widest of several such stretches. But to count as hyperbolic it has to be larger in size than ε₂ in both, and no such range is 0.05 eV wide. Within that stretch it comes nearest at 3.15 eV, where ε is −3.4 + 15i at 52° from c and 2.9 + 13i at 33° from a."]}, "run_times": {"this_property": ["r²SCAN single point with independent-particle optics (9 atoms, 525 k-points, 110 bands, k·p interpolation between the k-points): 2.1 min on 4 vCPUs (Intel Xeon)."]}}